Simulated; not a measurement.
{"formula": "Hf3Ni4As4", "space_group": "Pm", "property": "Bader charges", "method": {"name": "r²SCAN, with Bader's analysis of the density", "program": "our DFT code", "known_error": "In our tests on over 100 crystals, our DFT code's and VASP's mean charges of an element differed by 0.01 e in the median, and by about 0.3 e at most, in perchlorates, where our DFT code's match a calculation with all the electrons."}, "notes": ["Sites are numbered by element in the order of the structure's list, and are given only where an element's atoms differ by 0.05 e or more.", "A Bader charge is not an oxidation state: in a salt it's usually smaller, and in an alloy it also counts how the atoms share the space.", "Our own script averages the atoms' charges, and gives any maximum of the density on a bond between two like atoms of a non-metal or metalloid to those atoms.", "Electrons between the atoms, as in an electride, count as an atom's unless the density has a maximum there.", "The values leave out spin–orbit coupling."], "structure": {"cell": {"a": 6.382, "b": 3.789, "c": 7.182, "beta": 90.08}, "sites": [["Hf", "1a", 0, 0, 0], ["Hf", "1a", 0.491, 0, 0.1343], ["Hf", "1b", 0.5443, 0.5, 0.5119], ["Ni", "1a", 0.4032, 0, 0.7605], ["Ni", "1a", 0.877, 0, 0.378], ["Ni", "1b", 0.1729, 0.5, 0.2605], ["Ni", "1b", 0.6562, 0.5, 0.8818], ["As", "1a", 0.2467, 0, 0.4523], ["As", "1a", 0.7853, 0, 0.6952], ["As", "1b", 0.2774, 0.5, 0.9221], ["As", "1b", 0.7887, 0.5, 0.1989]], "relaxed_in": "r²SCAN", "starting_structure": "a calculated one from the Open Quantum Materials Database"}, "values": {"mean_charges_e": {"Hf": 1.65, "Ni": -0.22, "As": -1.02}, "charges_of_unlike_sites_e": {"Hf1": 1.66, "Hf2": 1.61, "Hf3": 1.7, "Ni1": -0.23, "Ni2": -0.13, "Ni3": -0.26, "Ni4": -0.27, "As1": -0.93, "As2": -0.84, "As3": -1.04, "As4": -1.25}, "mean_basin_volumes_Å3": {"Hf": 13.4, "Ni": 12.9, "As": 20.4}}, "ground_state": {"method": "r²SCAN", "program": "our DFT code", "energy_above_hull_meV_per_atom": 6, "magnetic_order": "none"}, "run_times": {"this_property": ["Our DFT code, r²SCAN single point with Bader charges (11 atoms, 500 k-points): 66 s on 16 vCPUs (Intel Xeon)."]}}